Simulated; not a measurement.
{"formula": "ScPtZn3", "space_group": "P2_1/m", "property": "relaxed structure and formation energy", "method": {"name": "r²SCAN", "program": "dft", "known_error": "On alloys and other crystals with few anions or none in our tests, it missed measured formation enthalpies by 0.05 eV per atom and volumes by 1.5% on average. Its competing phases and elements may have used any of our builds. Put on one zero, their energies agreed within 0.13 meV per atom in nine of ten, but about one magnetic run in fifty ended in another state."}, "notes": ["A learned potential took the relaxation's first steps, and DFT finished it. No distortion of lower symmetry was looked for, except any that an order of spins or orbitals brings, so the crystal may be unstable against one.", "The values with spin–orbit coupling rest on a further run, with no atom moved. All the others leave it out.", "The hull is built from a list of measured and predicted phases of these elements, in the same method. Most of those were relaxed by a learned potential and then loosely by DFT, which in a few left the potential's cell as it was.", "In our tests the cohesive energies of 22 transition metals missed by 0.4 eV per atom on average, and a compound carries its elements' errors in proportion.", "The states at the Fermi level are averaged over about 0.1 eV.", "A label such as Zn1 counts that element's sites, in the structure's order.", "The formation energy is relative to hcp Sc (ferromagnetic in r²SCAN, unlike the real metal; the moments lower that metal by about 40 meV per Sc atom), fcc Pt and hcp Zn."], "caution": "Some of these results are doubtful; see the notes after them.", "structure": {"cell": {"a": 5.205, "b": 5.116, "c": 5.958, "beta": 91.67}, "sites": [["Sc", "2e", 0.1432, 0.25, 0.1794], ["Pt", "2e", 0.9122, 0.25, 0.6365], ["Zn", "2e", 0.6242, 0.25, 0.9651], ["Zn", "4f", 0.3446, 0.0049, 0.6699]], "relaxed_in": "r²SCAN", "before_relaxation": {"source": "a calculated one from the Alexandria database", "space_group": "P2_1/m", "cell": {"a": 5.284, "b": 5.174, "c": 5.994, "beta": 91.7}, "sites": [["Sc", "2e", 0.1436, 0.25, 0.1796], ["Pt", "2e", 0.9157, 0.25, 0.6372], ["Zn", "2e", 0.6255, 0.25, 0.9643], ["Zn", "4f", 0.3441, 0.0043, 0.6691]]}}, "values": {"formation_energy_eV_per_atom": -0.602, "energy_above_hull_meV_per_atom": 36, "cohesive_energy_eV_per_atom": 3.43, "band_gap_eV": 0.0, "states_at_fermi_level_per_eV_per_atom": 0.23, "unenhanced_sommerfeld_coefficient_mJ_per_K2_per_mol_of_atoms": 0.53, "density_g_per_cm3": 9.13, "volume_Å3_per_atom": 15.86, "magnetic_order": "none", "formation_energy_with_spin_orbit_eV_per_atom": -0.593, "band_gap_with_spin_orbit_eV": 0.0, "states_at_fermi_level_with_spin_orbit_per_eV_per_atom": 0.23, "dimensions_of_bonding": 3, "is_polar": false, "nearest_neighbours_Å": {"Pt–Zn": 2.5, "Zn–Zn": 2.51, "Sc–Pt": 2.8}, "neighbours": {"Sc": "4 Pt (2 at 2.80, 1 at 3.01 and 1 at 3.42 Å), 12 Zn at 2.84 to 3.47 Å and 2 Sc at 3.63 Å", "Pt": "5 Zn (1 at 2.50 and 4 at 2.58 Å), 4 Sc (2 at 2.80, 1 at 3.01 and 1 at 3.42 Å) and 2 Pt at 3.18 Å [2 more Zn at 3.22 Å]", "Zn1": "1 Pt at 2.50 Å, 6 Zn (2 at 2.54, 2 at 2.58 and 2 at 2.90 Å) and 4 Sc (1 at 2.84, 1 at 2.95 and 2 at 2.97 Å)", "Zn2": "5 Zn at 2.51 to 2.63 Å, 2 Pt at 2.58 Å and 3 Sc (1 at 3.01, 1 at 3.08 and 1 at 3.32 Å) [1 more Pt at 3.22 Å]"}, "lowest_mixture_of_other_formulas": [{"formula": "ScPtZn", "space_group": "Cmcm", "share_of_atoms": 0.508, "formation_energy_eV_per_atom": -1.015, "structure_is_from": "the Materials Project"}, {"formula": "Sc2Zn17", "space_group": "R-3m", "share_of_atoms": 0.292, "formation_energy_eV_per_atom": -0.212, "structure_is_by_analogy": true}, {"formula": "Pt2Zn11", "space_group": "I-43m", "share_of_atoms": 0.2, "formation_energy_eV_per_atom": -0.306, "structure_is_by_analogy": true}], "energy_above_that_mixture_meV_per_atom": 36}, "notes_on_the_results": {"notes": ["Another structure of this formula, one from Alexandria in space group Pm-3m, lies 19 meV per atom below the crystal. That structure has a formation energy of −0.621 eV per atom and 16.0 Å³ per atom, and is listed with 15 atoms in its primitive cell. On its own mesh of k-points, that structure's gap is zero in r²SCAN.", "No lower state came from starting with parallel or opposed spins.", "Its electrons could fill whole bands, but these overlap the next by at least 1.68 eV."]}, "run_times": {"relaxation_and_ground_state": ["The learned potential PET-MAD, first guess at the structure, which DFT may not use (10 atoms): 11 s on 4 vCPUs (Intel Xeon).", "r²SCAN single point, 4 runs (10 atoms): from 13 s (200 k-points, light settings) to 19 s (60 k-points, spin-polarised) on 4 vCPUs (Intel Xeon), summing to 61 s.", "r²SCAN single point, 9 runs: from 6 s (10 atoms, 200 k-points, spin-polarised, light settings) to 37 s (20 atoms, 100 k-points, spin-polarised, light settings) on 16 vCPUs, summing to 2.6 min.", "r²SCAN relaxation, 2 runs (10 atoms, 5 steps): 15 s (560 k-points) and 20 s (250 k-points) on 16 vCPUs.", "r²SCAN single point with band energies (10 atoms, 300 k-points, bands at 401 k-points): 9 s on 16 vCPUs (AMD EPYC).", "r²SCAN single point with density of states (10 atoms, 126 k-points, 1,008-point k-mesh for the density of states): 7 s on 16 vCPUs (AMD EPYC).", "r²SCAN+SOC single point with density of states (10 atoms, 126 k-points, 1,008-point k-mesh for the density of states): 42 s on 16 vCPUs (Intel Xeon).", "Together these used 72 vCPU-minutes."]}}